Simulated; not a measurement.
{"formula": "Ge2SeS", "space_group": "P2_1/m", "property": "band gap's change with temperature", "method": {"name": "the non-adiabatic theory of Allen, Heine and Cardona, with r²SCAN's electrons and harmonic phonons from displaced atoms in a supercell", "program": "VASP 6.6.1, with our DFT code for the Born charges and the electronic permittivity; UPET 0.3.1 for the learned potentials; phonopy 4.13.0 to test the phonons; and our own scripts for the force constants, the longest polar waves and Fröhlich's estimate", "known_error": "In our tests on tetrahedral group IV, III–V and II–VI semiconductors, 12 slopes near 300 K were typically 12% off measurement, mostly too gentle, and 15 zero-point shifts 40% off (most against the values in Miglio et al., arXiv:2011.12765), mostly too large in size, but other crystals may err far more: in LiH the method missed nearly all of the gap's measured fall from 0 to 300 K."}, "notes": ["Each shift, and each change of the cell, is from the static crystal, whose atoms are at rest. A band edge's shift is positive upward in energy. The edges' wave vectors are the ground state's, and a real or warm crystal may order its valleys otherwise. Excitons, spin–orbit coupling and the phonons' anharmonicity are left out.", "The phonons were calculated in one supercell, of 72 atoms and with one wave vector for its electrons, and interpolated to a mesh of 18×22×8, with a correction for longer polar waves.", "The vibrations are calculated without rVV10, in the cell that was relaxed with it.", "In our tests on layered HfS₂ and MoSe₂, the gap's fall from 0 to 300 K at a fixed lattice was a fifth and a half of the measured one (PMC9502516 and PMC8978178), and the expansion made both misses larger.", "Fröhlich's binding, αħω, is what the field of the polar phonons alone would give a carrier at its band edge, and is only for comparison. Its mass is the square of the mean of √m over directions and over the edge's bands, a polar phonon's energy from the edge.", "The remaining notes are on the crystal's structure and ground state.", "The gap in r²SCAN+rVV10 is typically 20 to 30% too narrow, by our tests."], "caution": "Some of these results are doubtful; see the notes after them.", "values": {"slope_at_300_K_meV_per_K": null, "zero_point_shift_meV": null, "shift_at_300_K_meV": null, "change_from_0_to_300_K_meV": null, "band_gap_at_300_K_in_r²SCAN+rVV10_eV": null, "by_vibrations_at_a_fixed_lattice": {"slope_at_300_K_meV_per_K": -0.25, "zero_point_shift_meV": -60, "shift_at_300_K_meV": -109}, "valence_edge_at_a_fixed_lattice": {"at": "Γ", "slope_at_300_K_meV_per_K": 0.07, "zero_point_shift_meV": 27, "shift_at_300_K_meV": 36}, "conduction_edge_at_a_fixed_lattice": {"at": "Γ", "slope_at_300_K_meV_per_K": -0.19, "zero_point_shift_meV": -33, "shift_at_300_K_meV": -73}, "frohlich_coupling": {"hole": 0.7, "electron": 0.46}, "frohlich_binding_meV": {"hole": 22, "electron": 14}, "frohlich_mass_m_e": {"hole": 1.1, "electron": 0.48}, "mean_electronic_permittivity": 11.8, "mean_static_permittivity": 18.7, "mean_polar_phonon_meV": 31, "mean_phonon_meV": 20, "rms_displacement_along_one_axis_pm": {"S": {"0 K": 5.5, "300 K": 11.8}, "Ge": {"0 K": 4.9, "300 K": 12.5}, "Se": {"0 K": 4.6, "300 K": 11.9}}}, "structure": {"cell": {"a": 4.499, "b": 3.708, "c": 10.725, "beta": 90.54}, "sites": [["Ge", "2e", 0.1103, 0.25, 0.3669], ["Ge", "2e", 0.3631, 0.25, 0.8847], ["Se", "2e", 0.5082, 0.25, 0.6536], ["S", "2e", 0.9856, 0.25, 0.1462]], "relaxed_in": "r²SCAN+rVV10", "starting_structure": "an ordered model of a disordered alloy, made by putting other elements into a structure from the Materials Project or the Crystallography Open Database and relaxing it with the learned potential PET-OMat"}, "ground_state": {"method": "r²SCAN+rVV10", "program": "our DFT code", "energy_above_hull_meV_per_atom": 30, "band_gap_eV": 1.21, "magnetic_order": "none"}, "notes_on_the_results": {"notes": ["The thermal expansion is left out, since in the learned potential PET-OMAD, which relaxes the structure in place of DFT, some modes change so steeply with strain that the approximation fails by 300 K, as it does near a soft mode or in a very anharmonic crystal.", "Taken at face value it gives a mean linear coefficient of 24.5 × 10⁻⁶/K.", "Without the expansion there are no totals, and the values at a fixed lattice aren't those of a real crystal.", "Halving that mesh moves the shifts at 0 and 300 K by 7 and 7 meV, and the slope by 0.00 meV/K.", "Another valley lies close to the conduction edge, and may shift differently.", "In VASP's runs for the vibrations, the gap between the wave vectors of the ground state's edges is 1.23 eV before any shift.", "The learned potential has no dispersion forces, which layers, chains and molecules need, and that may be why its expansion fails.", "The modes that slide and bend the layers are therefore rough, and so is the slope, which they feed."]}, "run_times": {"this_property": ["Our DFT code, r²SCAN single point (8 atoms, 120 k-points): 9 s on 4 vCPUs (AMD EPYC).", "Our DFT code, r²SCAN DFPT permittivity and Born charges with their ground state (8 atoms, 120 k-points, 360-point k-mesh for the density and further k-points of its own for the field's response): 80 s on 16 vCPUs (AMD EPYC).", "The learned potential PET-OMAD, relaxation, and quasi-harmonic phonons in supercells (8-atom unit cell): 91 s on 4 vCPUs (AMD EPYC).", "Our DFT code, r²SCAN+rVV10 single point with band energies, 6 runs (8 atoms, 60 k-points): from 6 s (bands at 5 k-points) to 11 s (bands at 30 k-points) on 4 vCPUs (AMD EPYC), summing to 52 s."]}}